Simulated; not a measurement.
{"formula": "CuNiSbS3", "space_group": "P2_12_12_1", "property": "band gap under pressure", "method": {"name": "r²SCAN, from cells of slightly less and more volume with the shape and atoms relaxed, at 0 K", "program": "dft", "known_error": "In our tests of r²SCAN on nine mostly stiff crystals without moments, the gap's dE/d ln V was on average 1.0 eV from the measured one and its dE/dP 7 meV per GPa, though a soft crystal's error per GPa can be many times that."}, "notes": ["The slopes leave out spin–orbit coupling, which can change them.", "The remaining notes are on the crystal's structure and ground state.", "r²SCAN puts Cu's and Ag's filled d levels too high, so such a compound's gap is typically 0.6 to 1.1 eV too narrow, and can close."], "values": {"gap_slope_with_pressure_meV_per_GPa": -20.8, "gap_slope_with_log_volume_eV": 1.13, "least_direct_gap_slope_with_log_volume_eV": 1.13, "hydrostatic_bulk_modulus_GPa": 54.1}, "structure": {"cell": {"a": 4.907, "b": 7.44, "c": 12.326}, "sites": [["Cu", "4a", 0.0201, 0.1209, 0.4366], ["Ni", "4a", 0.0081, 0.6291, 0.7488], ["Sb", "4a", 0.0458, 0.1275, 0.1331], ["S", "4a", 0.2146, 0.1253, 0.9094], ["S", "4a", 0.223, 0.6296, 0.9075], ["S", "4a", 0.2191, 0.3768, 0.7045]], "relaxed_in": "r²SCAN", "starting_structure": "a calculated one from the Materials Project"}, "ground_state": {"method": "r²SCAN", "program": "dft", "energy_above_hull_meV_per_atom": 0, "band_gap_eV": 0.5, "band_gap_with_spin_orbit_eV": 0.48, "magnetic_order": "none"}, "notes_on_the_results": {"notes": ["With 2% less and more volume (steps of 0.02 in ln V), and the shape and atoms relaxed, the pressure changes by +1.15 and −1.02 GPa, which is a bulk modulus of 54.1 GPa. Each 1% of volume changes a by 0.55%, b by 0.21% and c by 0.24%.", "The r²SCAN gap changes by −24 meV when squeezed and by +21 meV when stretched, so dE/d ln V is 1.13 eV and dE/dP is −20.8 meV per GPa.", "The gap stays direct, so the least direct gap has nearly the same slope."]}, "run_times": {"this_property": ["r²SCAN relaxation in a fixed cell, 6 runs (24 atoms, 108 k-points): from 38 s (2 steps) to 80 s (6 steps) on 16 vCPUs (AMD EPYC), summing to 6.2 min.", "r²SCAN single point with band energies, 3 runs (24 atoms, 60 k-points): from 23 s (bands at 26 k-points) to 25 s (bands at 27 k-points) on 16 vCPUs (AMD EPYC), summing to 73 s.", "Together these used 2.0 vCPU-hours."]}}